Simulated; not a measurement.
{"material": "amorphous SiO₂/largely crystalline HfO₂ with an oxide layer of 75% Ba and 25% Ge", "family": "dipole layers between amorphous silica and largely crystalline hafnia", "design": {"dopant": "Ba", "codopant": "Ge", "share": 25}, "added_cations_1e14_per_cm2": {"Ba": 5.44, "Ge": 1.81}, "method": "Learned potentials made this structure. NEP89 quenched the two films, and PET-MAD relaxed them, and then, with every mass set to 25 u, melted the middle of the stack at 5000 K, held it at 3200 K for 4.5 ps, cooled it to 1400 K in 9 ps and then to 100 K, and relaxed it. r²SCAN at 500 eV (PAW, Γ point, dipole correction) then relaxed it for up to 12 steps, towards 0.12 eV/Å. Atoms tagged 0 stayed where the potentials put them, and those tagged 2 moved as one body. The undoped stacks' and crystalline oxides' values were calculated beforehand in the DFT code, with the same PAW files. A threshold shift is the vacuum step of a blank, which is the same stack with a layer of HfO₂, less this stack's.", "check_against_measurements": "This method missed its check: for six elements, differences between mean shifts were 0.32 V off, where 0.25 was allowed and predicting no change gives 0.44. That supports a large change's direction, and not its size. The other quantities are unchecked. No measured shift was compared for Ba. No measured shift was compared for Ge.", "limits": "There is no silicon channel, gate metal or fixed charge, and the layer was put at the interface by hand. The potentials have no explicit long-range electrostatics. PET-MAD's energies favour large dipoles more than r²SCAN's do, so it probably exaggerates differences between layers. The slab's free faces can set its gap. The melt's height is fixed by an assumed volume for each oxide, which the added thickness mostly repeats.", "note": "This is one small glass. Its step scatters from glass to glass by 0.6 to 1.2 V, depending on the layer, so only the mean of many is a prediction. A state's shares are as the DFT code divides it among the atoms, and another division would give other shares.", "zero_of_the_shifts": "The blank only adds HfO₂ to HfO₂, which should shift nothing, yet its vacuum step lies 0.26 ± 0.05 V from that of the stack with no layer, for an unknown cause. So the zero of these shifts is unsure by about that much, and those from the blank were mostly more negative than the measured ones.", "threshold_shift_of_all_cells_V": {"mean": -1.152, "standard_error": 0.093, "cells": 126, "mean_from_the_stack_with_no_layer": -0.889}, "r2SCAN": {"vacuum_step_hafnia_less_silica_eV": -1.826, "slab_gap_eV": 2.909, "highest_filled_state_shares": {"O": 0.94, "Si": 0.03, "Hf": 0.0, "Ba": 0.03, "Ge": 0.0}, "lowest_empty_state_shares": {"O": 0.4, "Si": 0.0, "Hf": 0.6, "Ba": 0.0, "Ge": 0.0}, "threshold_shift_V": 0.56, "largest_force_left_eV_per_angstrom": 0.114, "dopants": {"Ba": {"effective_coordination_number": 4.82, "oxygen_bond_angstrom": 2.619, "share_of_its_oxygens_on_Si": 0.73, "share_of_its_oxygens_on_Hf": 0.32}, "Ge": {"effective_coordination_number": 3.94, "oxygen_bond_angstrom": 1.762, "share_of_its_oxygens_on_Si": 0.12, "share_of_its_oxygens_on_Hf": 0.75}}, "Si_O_Si_bridges": 42, "oxygens_on_one_Si": 12, "O_O_bonds": 0}, "structure_from_the_learned_potentials": {"cell_angstrom": [10.5, 10.5, 30.0], "elements": "O O Si O O O O O O Si Si O Si Si Si O O O Si O O O Si O O O Si Si O O Si O O O Si O Si O O Si O O O O O Si O Si O Si Si O O Si Si Si O O O O O Si O O O O Si Si O O O O Hf O O Hf Hf O O Hf O O O Hf O O O O O O O O O Hf O O O Hf Hf O O Hf O Hf O O Hf O Hf O Hf O O O Hf O Hf Hf O O O O O Hf Hf O Hf Hf Hf Hf O O O O O O Hf O O O O Hf O O Ba Ge O O O Ge Ba Ba Ba O O O Ba O O O O Ba", "tags": "011110111000001011111011111000010110111000100010011000110110111011010101211221211111222112112222112221111222212121111222221121121111112211222222111111111111111111", "positions_angstrom": [[4.499, 5.243, 8.28], [3.744, 5.249, 12.843], [9.264, 6.459, 15.852], [9.55, 0.769, 13.547], [5.277, 2.991, 12.284], [5.368, 9.921, 8.11], [8.136, 6.262, 14.682], [0.379, 0.466, 11.336], [8.146, 7.074, 11.535], [0.792, 3.009, 8.931], [7.914, 2.068, 6.657], [8.447, 5.785, 8.79], [2.76, 0.124, 5.916], [0.438, 2.083, 6.146], [7.47, 8.43, 11.858], [2.792, 8.955, 5.503], [3.87, 7.858, 12.015], [8.476, 9.711, 11.76], [2.302, 9.584, 15.91], [7.315, 1.576, 14.677], [1.936, 2.346, 9.947], [0.823, 3.657, 5.762], [4.704, 8.501, 10.732], [5.968, 1.282, 10.117], [0.047, 8.86, 13.024], [1.287, 2.63, 12.532], [2.99, 6.468, 12.026], [3.788, 9.513, 8.304], [1.086, 4.467, 8.212], [6.609, 2.054, 5.652], [2.963, 7.455, 6.334], [5.04, 7.322, 9.687], [4.731, 3.863, 6.026], [7.632, 1.907, 12.027], [4.429, 5.853, 9.725], [4.02, 1.155, 5.498], [0.879, 7.755, 13.838], [3.777, 10.112, 15.673], [6.165, 9.021, 11.084], [8.201, 5.135, 7.333], [9.337, 1.757, 5.903], [6.716, 5.608, 6.764], [0.133, 6.783, 14.933], [8.079, 3.522, 7.361], [2.84, 0.066, 7.535], [6.01, 0.874, 8.526], [5.381, 4.994, 10.738], [5.057, 2.26, 6.184], [9.622, 5.495, 6.563], [0.819, 2.066, 11.144], [6.058, 1.557, 11.743], [3.342, 8.028, 7.811], [1.396, 0.926, 5.456], [5.08, 5.308, 6.751], [5.146, 4.594, 12.293], [6.669, 6.71, 14.112], [7.493, 1.018, 7.847], [6.304, 5.346, 13.183], [5.624, 6.814, 15.296], [1.676, 6.366, 6.35], [2.957, 5.944, 10.478], [8.367, 1.924, 13.515], [10.177, 2.89, 10.163], [4.261, 6.503, 5.953], [3.683, 9.524, 9.961], [6.835, 8.186, 13.418], [0.707, 5.04, 6.7], [9.869, 10.194, 12.379], [0.707, 1.94, 7.728], [1.587, 6.709, 12.789], [5.08, 1.998, 7.797], [5.384, 0.468, 12.668], [9.066, 4.717, 23.005], [5.461, 2.161, 20.295], [8.894, 7.649, 16.827], [3.815, 2.13, 24.11], [7.315, 2.131, 24.112], [2.197, 2.283, 20.723], [5.564, 6.079, 24.485], [2.121, 8.908, 19.12], [3.896, 7.582, 18.827], [7.349, 4.987, 18.677], [2.084, 8.562, 17.122], [8.758, 8.682, 18.523], [0.311, 8.853, 22.729], [9.068, 3.275, 24.534], [3.814, 8.852, 22.726], [3.893, 4.801, 19.084], [0.203, 8.172, 19.03], [3.819, 6.131, 22.527], [5.193, 3.432, 17.192], [2.075, 7.46, 20.567], [7.309, 8.851, 22.727], [9.059, 9.965, 23.012], [7.313, 6.133, 22.527], [9.06, 0.831, 24.485], [2.058, 4.996, 20.901], [0.182, 6.544, 20.402], [5.562, 9.969, 23.015], [7.319, 3.602, 22.719], [2.064, 3.272, 24.528], [0.478, 1.099, 20.467], [3.236, 2.169, 18.496], [5.782, 3.758, 19.136], [9.045, 5.029, 20.726], [0.315, 6.133, 22.525], [5.567, 4.719, 23.004], [5.564, 0.834, 24.491], [0.312, 7.376, 24.115], [9.119, 0.17, 20.713], [3.813, 7.377, 24.115], [5.55, 10.228, 20.93], [9.059, 8.521, 24.539], [5.688, 4.923, 20.851], [9.246, 3.988, 18.543], [0.408, 5.247, 18.856], [7.315, 6.305, 20.36], [0.313, 2.129, 24.109], [2.063, 6.077, 24.481], [3.817, 3.601, 22.717], [2.063, 0.83, 24.482], [0.311, 0.882, 22.526], [8.865, 7.599, 20.451], [7.261, 0.966, 20.318], [7.31, 7.376, 24.116], [6.968, 7.607, 18.716], [1.961, 3.794, 19.267], [2.063, 9.964, 23.01], [5.482, 8.828, 19.41], [3.8, 6.281, 20.459], [5.53, 7.45, 20.842], [0.053, 2.823, 19.576], [0.914, 0.301, 18.634], [9.992, 2.461, 17.028], [3.821, 0.882, 22.528], [2.063, 8.52, 24.538], [3.762, 1.054, 20.338], [9.363, 5.018, 16.605], [7.31, 0.882, 22.529], [0.315, 3.602, 22.715], [5.56, 8.524, 24.544], [2.067, 4.716, 23.004], [9.063, 6.079, 24.483], [5.566, 3.277, 24.53], [7.107, 3.884, 15.564], [10.481, 0.778, 17.165], [2.255, 4.097, 17.144], [9.124, 10.237, 17.25], [8.966, 3.389, 13.723], [3.529, 2.859, 16.868], [6.284, 9.959, 15.36], [8.369, 4.762, 10.935], [3.064, 0.792, 13.318], [3.878, 10.096, 18.952], [1.173, 0.31, 15.895], [7.735, 2.56, 19.166], [3.53, 6.385, 16.562], [7.076, 10.099, 18.876], [2.044, 8.597, 14.58], [3.329, 2.497, 15.218], [2.043, 10.2, 20.853], [0.753, 3.654, 14.827]]}, "structure_after_r2SCAN": {"cell_angstrom": [10.5, 10.5, 30.0], "elements": "O O Si O O O O O O Si Si O Si Si Si O O O Si O O O Si O O O Si Si O O Si O O O Si O Si O O Si O O O O O Si O Si O Si Si O O Si Si Si O O O O O Si O O O O Si Si O O O O Hf O O Hf Hf O O Hf O O O Hf O O O O O O O O O Hf O O O Hf Hf O O Hf O Hf O O Hf O Hf O Hf O O O Hf O Hf Hf O O O O O Hf Hf O Hf Hf Hf Hf O O O O O O Hf O O O O Hf O O Ba Ge O O O Ge Ba Ba Ba O O O Ba O O O O Ba", "tags": "011110111000001011111011111000010110111000100010011000110110111011010101211221211111222112112222112221111222212121111222221121121111112211222222111111111111111111", "positions_angstrom": [[4.499, 5.243, 8.28], [3.884, 5.325, 12.851], [9.394, 6.777, 15.816], [9.564, 0.884, 13.55], [5.355, 3.069, 12.26], [5.368, 9.921, 8.11], [8.268, 6.497, 14.657], [0.473, 0.598, 11.384], [8.353, 7.247, 11.402], [0.792, 3.009, 8.931], [7.914, 2.068, 6.657], [8.447, 5.785, 8.79], [2.76, 0.124, 5.916], [0.438, 2.083, 6.146], [7.596, 8.557, 11.726], [2.792, 8.955, 5.503], [4.103, 7.896, 12.011], [8.542, 9.887, 11.704], [2.433, 9.963, 15.814], [7.384, 1.834, 14.644], [1.961, 2.42, 9.952], [0.823, 3.657, 5.762], [4.822, 8.548, 10.672], [6.022, 1.338, 10.108], [0.078, 8.97, 12.985], [1.306, 2.848, 12.518], [3.153, 6.567, 12.044], [3.788, 9.513, 8.304], [1.086, 4.467, 8.212], [6.609, 2.054, 5.652], [2.963, 7.455, 6.334], [5.128, 7.361, 9.624], [4.731, 3.863, 6.026], [7.744, 2.102, 11.995], [4.504, 5.899, 9.708], [4.02, 1.155, 5.498], [1.018, 7.987, 13.818], [3.91, 10.448, 15.506], [6.282, 9.116, 10.938], [8.201, 5.135, 7.333], [9.337, 1.757, 5.903], [6.716, 5.608, 6.764], [0.283, 7.021, 14.92], [8.079, 3.522, 7.361], [2.84, 0.066, 7.535], [6.01, 0.874, 8.526], [5.484, 5.073, 10.724], [5.057, 2.26, 6.184], [9.622, 5.495, 6.563], [0.854, 2.193, 11.164], [6.198, 1.654, 11.708], [3.342, 8.028, 7.811], [1.396, 0.926, 5.456], [5.08, 5.308, 6.751], [5.285, 4.682, 12.28], [6.797, 6.847, 14.025], [7.493, 1.018, 7.847], [6.472, 5.441, 13.14], [5.728, 6.982, 15.182], [1.676, 6.366, 6.35], [3.055, 6.026, 10.506], [8.466, 2.116, 13.496], [10.185, 2.927, 10.163], [4.261, 6.503, 5.953], [3.712, 9.518, 9.958], [6.94, 8.278, 13.263], [0.707, 5.04, 6.7], [9.925, 10.329, 12.373], [0.707, 1.94, 7.728], [1.786, 6.906, 12.843], [5.08, 1.998, 7.797], [5.587, 0.559, 12.669], [9.28, 5.262, 22.998], [5.661, 2.659, 20.276], [9.055, 8.007, 16.753], [4.029, 2.676, 24.103], [7.529, 2.677, 24.105], [2.397, 2.791, 20.732], [5.778, 6.625, 24.478], [2.318, 9.401, 19.083], [4.1, 8.076, 18.815], [7.564, 5.478, 18.702], [2.275, 9.021, 17.094], [8.95, 9.102, 18.431], [0.525, 9.399, 22.722], [9.281, 3.82, 24.527], [4.028, 9.398, 22.719], [4.081, 5.294, 19.088], [0.401, 8.63, 18.976], [4.032, 6.677, 22.52], [5.364, 3.901, 17.226], [2.273, 7.977, 20.546], [7.523, 9.397, 22.72], [9.273, 10.511, 23.005], [7.526, 6.678, 22.52], [9.274, 1.377, 24.478], [2.252, 5.523, 20.891], [0.39, 7.042, 20.381], [5.776, 10.515, 23.008], [7.533, 4.148, 22.712], [2.278, 3.818, 24.521], [0.684, 1.588, 20.456], [3.396, 2.623, 18.506], [5.995, 4.26, 19.145], [9.254, 5.541, 20.75], [0.529, 6.679, 22.518], [5.781, 5.265, 22.996], [5.777, 1.38, 24.484], [0.525, 7.922, 24.108], [9.329, 0.709, 20.746], [4.027, 7.923, 24.108], [5.757, 10.74, 20.915], [9.273, 9.066, 24.532], [5.882, 5.438, 20.843], [9.441, 4.453, 18.549], [0.595, 5.727, 18.85], [7.517, 6.818, 20.353], [0.527, 2.675, 24.102], [2.276, 6.623, 24.474], [4.031, 4.147, 22.71], [2.277, 1.376, 24.475], [0.525, 1.428, 22.518], [9.062, 8.102, 20.404], [7.467, 1.454, 20.306], [7.523, 7.922, 24.109], [7.141, 8.07, 18.672], [2.152, 4.279, 19.279], [2.276, 10.51, 23.003], [5.697, 9.329, 19.394], [4.0, 6.795, 20.443], [5.742, 7.969, 20.834], [0.249, 3.298, 19.57], [1.101, 0.763, 18.615], [10.18, 2.864, 17.018], [4.034, 1.428, 22.521], [2.276, 9.066, 24.531], [3.964, 1.552, 20.322], [9.516, 5.366, 16.611], [7.524, 1.428, 22.521], [0.529, 4.148, 22.708], [5.774, 9.069, 24.537], [2.28, 5.262, 22.996], [9.277, 6.625, 24.476], [5.779, 3.822, 24.523], [7.328, 4.089, 15.612], [10.682, 1.191, 17.129], [2.418, 4.537, 17.148], [9.334, 10.635, 17.184], [9.12, 3.556, 13.707], [3.709, 3.316, 16.89], [6.399, 10.131, 15.094], [8.505, 4.892, 10.951], [3.288, 1.29, 13.304], [4.086, 10.59, 18.94], [1.347, 0.726, 15.836], [7.915, 3.041, 19.134], [3.696, 6.796, 16.595], [7.33, 10.56, 18.902], [2.104, 8.926, 14.546], [3.536, 2.917, 15.247], [2.251, 10.706, 20.835], [0.891, 4.006, 14.805]]}, "run_times": ["melt and quench of 2 cells with the learned potential PET-MAD, 64 runs (162 atoms): 2,371 to 5,927 s each on 4 vCPUs (AMD EPYC, Intel Xeon).", "r²SCAN relaxation, 126 runs (162 atoms): 121 to 983 s each on 16 vCPUs (AMD EPYC, Intel Xeon).", "HSE06 single point, 4 runs (162 atoms): 377 to 1,024 s each on 16 vCPUs (AMD EPYC, Intel Xeon).", "r²SCAN relaxation (162 atoms): 635 s on 16 vCPUs (AMD EPYC)."]}